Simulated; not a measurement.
{"formula": "Bi4Se3S3", "space_group": "Pmc2_1", "property": "point defect", "of": {"defect": "interstitial S"}, "method": {"name": "r²SCAN+rVV10 supercell at one k-point, searched from several starting structures in PBEsol, corrected for its size, and set against HSE06's band edges", "program": "VASP 6.6.1, with our DFT code for the band edges and the permittivity, and pydefect 0.10.1 for the correction", "known_error": "This sort of defect wasn't checked systematically, but donors' levels deeper than 0.1 eV were 0.4 eV from measured ones on average, and anion vacancies' 0.6 eV; formation energies were 0.5 eV off for Schottky and Frenkel pairs, nearly all in halides, and a like calculation of neutral oxygen vacancies was 0.8 eV off."}, "notes": ["Charges from +4 to −2 were calculated, in a supercell of 60 atoms whose images lie 11.3 Å apart. There, at one mean-value k-point, away from Γ, VASP relaxed 23 defect structures with PBEsol, and then, with r²SCAN+rVV10, the best at each charge that the defect held. A relaxation stops, often at its first step in the second functional, once it is predicted to gain under 4 meV more in the first or 8 meV in the second, and that gain is counted. One that runs out of steps may have up to 50 meV left. The size correction (after Kumagai and Oba) uses a static permittivity of 20 to 107 by axis.", "Each charge's spin was chosen at a k-point that splits degenerate levels, and in PBEsol unless another came close there, so a higher one may be the true one. Only its likeliest places were calculated, so a lower one may have been missed. Only the nearest neighbours are listed, so longer bonds may be left out.", "The remaining notes are on the crystal's structure and ground state.", "Without spin–orbit coupling, the gap in r²SCAN+rVV10 of a compound of Pb, Bi or Po can be far wider than the real one, as it is in PbTe and Bi₂Te₃.", "With spin–orbit coupling a gap in r²SCAN+rVV10 is usually too narrow, so it needn't be nearer the real one than the gap without."], "caution": "Some of these results are doubtful; see the notes after them.", "structure": {"cell": {"a": 4.062, "b": 11.312, "c": 11.572}, "sites": [["Bi", "2a", 0, 0.0877, 0], ["Bi", "2a", 0, 0.2911, 0.3265], ["Bi", "2b", 0.5, 0.2114, 0.6505], ["Bi", "2b", 0.5, 0.4215, 0.9702], ["Se", "2a", 0, 0.0469, 0.7099], ["Se", "2a", 0, 0.3846, 0.5433], ["Se", "2b", 0.5, 0.1177, 0.4337], ["S", "2a", 0, 0.3075, 0.8651], ["S", "2b", 0.5, 0.1991, 0.1063], ["S", "2b", 0.5, 0.4456, 0.2738]], "relaxed_in": "r²SCAN+rVV10", "starting_structure": "a calculated one from the Materials Project"}, "values": {"host_band_gap_eV": 1.68, "stable_charges": [0, -2], "further_charges_may_be_stable": true, "transition_levels": [{"charges": "0/-2", "above_valence_band_eV": 1.35, "below_conduction_band_eV": 0.33}], "formation_energy_with_fermi_level_at_valence_band_top_eV": {"0": 1.06, "-1": 2.85, "-2": 3.76}, "formation_energy_with_fermi_level_in_mid_gap_eV": 1.06, "growth_for_these_energies": {"favours_the_defect": "most", "chemical_potentials_from_elements_at_0_K_eV": {"S": -0.02}, "in_equilibrium_with": ["the phases into which the crystal would decompose, in its place", "elemental Se", "solid Bi₂S₃ from the Materials Project", "solid Bi₂Se₂S (structure by analogy)"]}, "opposite_growth": {"chemical_potentials_from_elements_at_0_K_eV": {"S": -0.76}, "in_equilibrium_with": ["the phases into which the crystal would decompose, in its place", "elemental Bi", "solid Bi₂S₃ from the Materials Project"], "adds_to_formation_energy_eV": 0.73}}, "ground_state": {"method": "r²SCAN+rVV10", "program": "our DFT code", "energy_above_hull_meV_per_atom": 11, "magnetic_order": "none"}, "notes_on_the_results": {"notes": ["Aligned by the mean electrostatic potential, HSE06's valence-band top lies 0.23 eV below r²SCAN+rVV10's, and its conduction-band bottom 0.08 eV above r²SCAN+rVV10's, whose gap is 1.38 eV with the supercell's settings. These values leave out spin–orbit coupling, which narrows the ground state's gap by 0.51 eV. Unless it is said below, a deep level stays put while those edges move, so its depth changes by that edge's shift.", "The level (0/−2) takes more than one electron at once (negative U), and there the charge −1 lies 0.44 eV higher.", "At a charge of −2, it has 3 Bi at 2.66 Å, 1 Se at 2.81 Å and 2 S at 2.94 Å. At a charge of 0, it has 1 S at 2.04 Å, and one S atom has moved 1.1 Å away from it. At a charge of +2, it has 1 S at 2.03 Å and 1 Se at 2.32 Å. At a charge of +4, it has 1 S at 2.05 Å and 1 Se at 2.29 Å, and one S atom has moved 1.4 Å off its site.", "These energies put the crystal 11 meV per atom above its competing phases of other formulas, which is within the functional's error, so it is taken as level with them, which narrows the chemical potentials' range or fixes them. From its element at 0 K, whatever else that would form, it costs 0.02 eV less.", "The following capture's numbers are only for information, and aren't settled, since the energy of one of its two charges isn't. At a charge of +1 the defect can capture a hole from the valence-band top, which frees 0.86 eV. The atoms then move, by 9.0 amu^½ Å in mass-weighted distance, and give 0.47 eV to phonons, so the emission peaks at 0.39 eV. Of that relaxation, 0.09 eV is the correction for the cell's size, mostly for the ions' polarisation beyond it. The motion and its forces are only those within the cell. By the forces that set off that motion, the phonons' mean energy is 13 meV, and so the Huang–Rhys factor is 36. That makes the band 0.18 eV wide at half its height in the cold, and 0.37 eV at 300 K. The two states' parabolas cross 0.08 eV up, which is the classical barrier to capture without light. Any error in HSE06's gap passes into these energies. This capture is at the level (+2/+1), 0.86 eV above the valence-band top and 0.82 eV below the conduction-band bottom. That isn't among the levels above, since the state at a charge of +1 misses being stable by 0.22 eV where it comes nearest. In that state, with one unpaired electron and 43% of the atoms' spin on two S, it has 1 S at 1.99 Å.", "The search stops at a charge of +4, though the defect has more electrons to lose. So a level may be missing, and the formation energy too high where the Fermi level is low.", "The charge +1 misses being stable by 0.22 eV. But its hole is taken to move with the valence-band top from r²SCAN to HSE06, which adds 0.23 eV, while those at +2 aren't, in much the same structure. So it may be stable, and its energy and levels aren't settled. Whether a charge more positive than 0 is stable isn't known, since that turns on an energy that this method can't give.", "These numbers aren't settled, and are only for information. With the Fermi level at the valence-band top, the formation energy came out at −0.86 eV at a charge of +4, −0.28 eV at +3, −0.21 eV at +2 and 0.65 eV at +1. Counted from the valence-band top, the runs put the level (+4/+2) at 0.33 eV and the level (+2/0) at 0.64 eV."]}, "run_times": {"this_property": ["Our DFT code, r²SCAN single point, 2 runs (20 atoms): 25 s (20 k-points) and 49 s (84 k-points) on 4 vCPUs (AMD EPYC).", "Our DFT code, r²SCAN single point with band energies, 2 runs (20 atoms, 20 k-points): 19 s (bands at 18 k-points) and 28 s (bands at 59 k-points) on 16 vCPUs (AMD EPYC).", "Our DFT code, r²SCAN single point with band energies, 2 runs (20 atoms): 31 s (20 k-points, bands at 7 k-points) and 41 s (63 k-points, bands at 4 k-points) on 4 vCPUs (AMD EPYC).", "Our DFT code, HSE06 single point with band energies (20 atoms, 32 k-points, bands at 3 k-points): 3.5 min on 32 vCPUs (AMD EPYC).", "Our DFT code, r²SCAN DFPT Γ-point phonons, permittivity and Born charges with their ground state (20 atoms, 40 k-points, further k-points of its own for the field's response): 5.7 min on 16 vCPUs (AMD EPYC).", "pydefect, finite-size charge corrections, 26 runs: 2 to 5 s each on 4 vCPUs, summing to 82 s.", "Its runs, timed or not, include those on the perfect crystal, and any on an element, but not those behind its hull of competing phases."]}}